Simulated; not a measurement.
{"formula": "La2MnTiS6", "space_group": "P2_1/c", "property": "effective masses", "method": {"name": "r²SCAN without spin–orbit coupling or phonons, as the bare bands' conductivity masses, averaged over each edge's carriers at 300 K", "program": "The DFT code and BoltzTraP2 26.3.1", "known_error": "We have no test on magnets or on bands as narrow as its electrons' and holes', whose masses depend strongly on the functional, and whose real carriers often hop as small polarons."}, "notes": ["A carrier's mass is the harmonic mean over directions.", "The distance to the next band is the least at one k-point, among the states within 0.1 eV of the edge.", "The masses are averaged over magnetic domains.", "The moments are held in their order, which a real crystal may have lost at 300 K. Another order, even of nearly the same energy, can halve or double a heavy mass.", "The remaining notes are on the crystal's structure and ground state.", "r²SCAN can choose the wrong magnetic order, or give one to a crystal that really has none."], "caution": "Some of these results are doubtful; see the notes after them.", "values": {"electron_mass_mₑ": 4.0, "electron_masses_by_direction_mₑ": {"at 22° from [101]": 3.1, "along b": 3.2, "at 14° from [10−1]": 8.5}, "electron_density_of_states_mass_mₑ": 5.0, "effective_density_of_conduction_states_at_300_K_per_cm3": 2.8e+20, "distance_to_the_next_conduction_band_of_its_spin_eV": 0.0, "hole_mass_mₑ": 3.1, "hole_masses_by_direction_mₑ": {"at 9° from c": 2.1, "along b": 3.6, "at 9° from the normal to the bc plane": 4.5}, "hole_density_of_states_mass_mₑ": 2.5, "effective_density_of_valence_states_at_300_K_per_cm3": 9.9e+19, "distance_to_the_next_valence_band_of_its_spin_eV": 0.01}, "structure": {"cell": {"a": 6.456, "b": 7.115, "c": 11.352, "beta": 124.31}, "sites": [["La", "4e", 0.2149, 0.0964, 0.7488], ["Mn", "2a", 0, 0, 0], ["Ti", "2d", 0.5, 0, 0.5], ["S", "4e", 0.1386, 0.1827, 0.4495], ["S", "4e", 0.2716, 0.6971, 0.448], ["S", "4e", 0.3586, 0.0215, 0.2532]], "relaxed_in": "r²SCAN", "starting_structure": "a calculated one from the Alexandria database"}, "ground_state": {"method": "r²SCAN", "program": "dft", "energy_above_hull_meV_per_atom": 0, "magnetic_order": "antiferromagnetic"}, "notes_on_the_results": {"notes": ["The gap of these bands, 0.86 eV, is well under HSE06's, 1.72, but HSE06 can overstate the gaps of such compounds, so either may be the nearer.", "The magnetic cell is twice as large as the crystal's primitive cell. That folds the bands, so the next band can be the same one, brought from another wavevector.", "The remaining notes are on the crystal's structure and ground state.", "Without a U, the gap in r²SCAN of a compound with moments on an open d shell can be several times too narrow."]}, "run_times": {"this_property": ["r²SCAN single point with band energies, 9 runs (40 atoms, 48 k-points, spin-polarised): from 1.7 min (bands at 38 k-points) to 12 min (bands at 132 k-points) on 16 vCPUs, summing to 42 min.", "BoltzTraP2, band interpolation and Boltzmann transport (40 atoms, 32 bands, 549 irreducible k-points): 14 s on 4 vCPUs (AMD EPYC).", "Together these used 11 vCPU-hours."]}}